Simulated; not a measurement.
{"subject": "Segregation of Cu in place of Ir to the coincidence interface of IrAl(110) with O-terminated α-quartz SiO2(0001)", "series": ["Guests in place of Ir at the coincidence interface of IrAl(110) with O-terminated α-quartz SiO2(0001), in which the guest changes", "Cu in place of Ir at the interfaces of IrAl (CsCl type), in which the other material or the faces that meet changes"], "method": "Plane-wave PAW r²SCAN, at a cutoff of 570 eV, with no spin–orbit coupling, zero-point energy or entropy. The periodic cell has 228 sites and one guest for every 1.27 nm² of the interface, 8.5 Å from its images. Its size is fixed, and its second interface, whose atoms are held, is 12.9 Å away across the IrAl. The learned potential PET-MAD proposed forms at the interface from 61 starts. r²SCAN relaxed 7 of those forms, mostly the likeliest to be lowest. The perfect crystal, in a cell of 128 sites, was searched likewise. Throughout, the perfect crystal included, the guest replaces one Ir atom. It may prefer another sort of site, which isn't compared here. A guest beside a vacancy wasn't tried, and a large one may lie lower there. Nor was it tried on the sites of the SiO2 or inside that, where it may lie lower. Relaxations ran to 0.015 eV/Å, looser than the program's default, on 3 k-points with a Gaussian smearing of 0.25 eV. Each energy is a single point on 19 k-points, at a smearing of 0.15 eV, with a search for lower electronic states, extrapolated to no smearing. In those the program solves a few k-points and interpolates to the rest, which isn't its default, and the search's trials take a coarser mesh. The other cells' meshes are about as dense. The other methods are such single points on r²SCAN's lowest structures, scaled to their own volume of IrAl: PBEsol (510 eV, lengths × 0.9984) and RPBE (510 eV, lengths × 1.0128). Neighbours are an element's atoms up to 1.25 times as far as its nearest. A segregation energy is a form's energy less that of the guest's lowest form in the perfect crystal, so a negative one means that the interface binds it. Whether the guest would dissolve or precipitate isn't tested.", "known_errors": "In our tests on 6 cases at interfaces, twice the area moved the lowest segregation energy by 0.04 eV on average (8% of the mean size, and at most 0.11 eV), and the change in the work of separation by 0.07 eV on average (8% of the mean size, and at most 0.18 eV). Harder searches on other potentials found a form over 0.05 eV lower, in the bulk or at the interface, in none of 20 random cases, and on the faces in 4 of 20. None of those tests had a compound wire or SiO2. Perfect IrAl is barely stable against vacancies, and in r²SCAN slightly unstable. ", "lab_check": "Too few measurements could be compared to pass or fail our segregation energies at interfaces. Against the only one, a loosely measured enthalpy at Al's interface with Al₂O₃, r²SCAN bound the guest too weakly, by 57% of the measured size.", "clean_interface": {"method": "r²SCAN", "surface_cells_of_wire_and_partner": [10, 6], "angle_between_their_shortest_lattice_vectors_deg": 0.0, "wire_strain_percent": 0, "partner_principal_strains_percent": [1.4, -0.6], "wire_thickness_A": 12.9, "partner_thickness_A": 11.5, "wire_atoms_in_a_full_layer": 20, "wire_atoms_added_at_the_interface": 6, "wires_outer_layers": [{"atoms": 6, "spacing_from_the_partners_first_layer_A": 0.51}, {"atoms": 20, "spacing_from_the_partners_first_layer_A": 2.4}], "pairs_across_the_interface": {"Al-O": {"shortest_A": 1.7, "within_2.24_A": {"pairs_per_nm2": 14.2, "mean_A": 1.84}}, "Al-Si": {"shortest_A": 3.0}, "Ir-O": {"shortest_A": 3.05}, "Ir-Si": {"shortest_A": 4.02}}, "work_of_separation_J_m2": 6.38, "parted_face": "The faces keep the interface's own arrangement or number of atoms, so they aren't both perfect.", "work_of_adhesion_against_a_perfect_face_J_m2": 5.23, "work_of_parting_one_layer_within_the_wire_J_m2": 3.75, "bonds_that_the_partners_bare_face_formed_A": {"O-O": [1.61, 1.61, 1.61, 1.61, 1.62, 1.62]}, "partner": "Every layer of it has distorted, by 0.19 to 1.0 Å.", "found_by": "learned potentials' searches over translations and the number of the wire's formula units, with the lowest forms relaxed in r²SCAN. The orientation and termination were chosen, and the interface was kept sharp.", "antisites": "The clean interface already has Ir on sites of the crystal's Al (1.3 to 1.4 Å from the plane). Sites here are named by their atoms in the clean cell. So a guest or vacancy in such an atom's place is really on the other sublattice, and its binding includes that antisite's removal, while the other element in its place restores the crystal's order."}, "doubts": ["Some of these results are doubtful; see the notes after them."], "in_the_perfect_crystal": [{"form": "in place of Ir", "r²SCAN": {"site_without_the_guest": {"neighbours": "8 Al at a mean 2.59 Å and 6 Ir at a mean 2.99 Å", "Voronoi_volume_A3": 13.4}, "guest_to_neighbours_A": {"Al": [2.54, 2.54, 2.54, 2.54, 2.54, 2.54, 2.54, 2.54], "Ir": [3.0, 3.0, 3.0, 3.01, 3.01, 3.01]}, "guest_Voronoi_volume_A3": 12.9, "largest_move_of_the_host_A": 0.05, "guest_Bader_charge_e": -0.73}}], "at_the_interface": [{"form": "in place of Ir, 1.4 Å from the plane (the roomiest site)", "such_places_per_nm2": 0.79, "r²SCAN": {"site_without_the_guest": {"neighbours": "6 Ir at a mean 2.70 Å, 5 Al at a mean 2.92 Å and 4 O at a mean 3.81 Å", "Voronoi_volume_A3": 17.8}, "guest_to_neighbours_A": {"Ir": [2.61, 2.62, 2.63, 2.64, 2.74, 2.77], "Al": [2.75, 2.82, 2.89, 3.09, 3.13], "O": [3.54, 3.58, 3.68]}, "guest_Voronoi_volume_A3": 17.7, "largest_move_of_the_host_A": 0.12, "guest_Bader_charge_e": 0.17, "segregation_energy_eV": -2.13}}, {"form": "in place of Ir, 1.3 Å from the plane", "such_places_per_nm2": 0.79, "r²SCAN": {"site_without_the_guest": {"neighbours": "7 Ir at a mean 2.74 Å, 5 Al at a mean 3.06 Å and 3 O at a mean 3.69 Å", "Voronoi_volume_A3": 17.7}, "guest_to_neighbours_A": {"Ir": [2.64, 2.64, 2.65, 2.7, 2.75, 2.86, 2.86], "Al": [2.79, 3.11, 3.13, 3.13, 3.27], "O": [3.49, 3.51, 4.01]}, "guest_Voronoi_volume_A3": 18.0, "largest_move_of_the_host_A": 0.16, "guest_Bader_charge_e": 0.27, "segregation_energy_eV": -1.55}}, {"form": "in place of Ir, 1.3 Å from the plane", "such_places_per_nm2": 0.79, "r²SCAN": {"site_without_the_guest": {"neighbours": "2 Al at a mean 2.51 Å, 7 Ir at a mean 2.73 Å and 2 O at a mean 3.41 Å", "Voronoi_volume_A3": 15.0}, "guest_to_neighbours_A": {"Al": [2.59, 2.69, 3.0, 3.06, 3.2], "Ir": [2.61, 2.63, 2.63, 2.64, 2.66, 2.78, 2.84], "O": [2.87]}, "guest_Voronoi_volume_A3": 14.7, "largest_move_of_the_host_A": 0.35, "guest_Bader_charge_e": 0.12, "segregation_energy_eV": -1.36}}, {"form": "in place of Ir, 1.6 Å from the plane", "such_places_per_nm2": 0.79, "r²SCAN": {"site_without_the_guest": {"neighbours": "5 Al at a mean 2.63 Å, 6 Ir at a mean 2.89 Å and 3 O at a mean 3.81 Å", "Voronoi_volume_A3": 15.6}, "guest_to_neighbours_A": {"Al": [2.49, 2.61, 2.63, 2.78, 2.91], "Ir": [2.57, 2.61, 2.89, 2.9, 3.05, 3.21], "O": [3.25, 3.96, 4.02]}, "guest_Voronoi_volume_A3": 15.9, "largest_move_of_the_host_A": 0.17, "guest_Bader_charge_e": -0.28, "segregation_energy_eV": -0.7}}, {"form": "in place of Ir, 1.7 Å from the plane", "such_places_per_nm2": 0.79, "r²SCAN": {"site_without_the_guest": {"neighbours": "5 Al at a mean 2.58 Å, 6 Ir at a mean 2.87 Å and 3 O at a mean 3.58 Å", "Voronoi_volume_A3": 15.1}, "guest_to_neighbours_A": {"Al": [2.47, 2.53, 2.56, 2.64, 2.81], "Ir": [2.59, 2.6, 2.83, 2.91, 2.96, 3.22], "O": [3.19, 3.52, 3.83]}, "guest_Voronoi_volume_A3": 15.0, "largest_move_of_the_host_A": 0.14, "guest_Bader_charge_e": -0.48, "segregation_energy_eV": -0.66}}, {"form": "in place of Ir, 1.6 Å from the plane", "such_places_per_nm2": 0.79, "r²SCAN": {"site_without_the_guest": {"neighbours": "6 Al at a mean 2.61 Å, 5 Ir at a mean 2.92 Å and 3 O at a mean 3.74 Å", "Voronoi_volume_A3": 16.1}, "guest_to_neighbours_A": {"Al": [2.49, 2.5, 2.62, 2.73, 2.78], "Ir": [2.61, 2.83, 2.92, 2.95, 2.98], "O": [3.39, 3.76]}, "guest_Voronoi_volume_A3": 17.3, "largest_move_of_the_host_A": 0.6, "guest_Bader_charge_e": -0.38, "segregation_energy_eV": -0.65}}, {"form": "in place of Ir, 1.8 Å from the plane (the tightest site)", "such_places_per_nm2": 0.79, "r²SCAN": {"site_without_the_guest": {"neighbours": "6 Al at a mean 2.53 Å, 5 Ir at a mean 2.91 Å and 3 O at a mean 3.62 Å", "Voronoi_volume_A3": 14.4}, "guest_to_neighbours_A": {"Al": [2.44, 2.49, 2.5, 2.53, 2.55, 2.89], "Ir": [2.64, 2.76, 2.86, 2.93, 3.17], "O": [3.26, 3.64, 3.86]}, "guest_Voronoi_volume_A3": 14.7, "largest_move_of_the_host_A": 0.18, "guest_Bader_charge_e": -0.74, "segregation_energy_eV": -0.56}}], "lowest_form": {"segregation_energy_eV": {"r²SCAN": -2.13, "PBEsol": -1.98, "RPBE": -1.98}, "agreement": "The methods agree on the sign. In r²SCAN, PBEsol and RPBE the interface binds the guest. They span 0.15 eV, or 7% of the largest."}, "cohesion": {"method": "The cell is parted between its two materials by 13 Å of vacuum, with a dipole correction, and relaxed. The change in the work of separation is the guest's energy on the faces less that in its lowest form at the interface (Rice and Wang's measure), so a positive one strengthens it and a negative one embrittles it. This is ideal brittle parting, with no plasticity, and it matters only as far as the guest gathers there. r²SCAN relaxed 3 of the potential's forms on the faces. The two materials stay joined at the cell's second interface.", "lab_check": "This sort missed its lab check, of the sign of a guest's effect on adhesion. With the guest in the lowest form that counted on either face, r²SCAN (in some cases r²SCAN+rVV10) had the right sign in 12 of 13 cases where it lowers a measured adhesion, and in 6 of 11 where it raises one (3 of 11 before we found values on oxides' faces unsound, and stopped counting them). With the guest kept on the wire's face those were 9 of 13 and 9 of 11. Most of the measurements are loose, and a bare face can be far more reactive than a real one.", "doubts": ["The bare oxygen-rich face is far more reactive than a real one, and the lowest way of pairing its oxygens wasn't searched for.", "Some of these results are doubtful; see the notes after them."], "with_the_guest_on_the_face_of_the_wire": {"form": "in place of Ir, 2.0 Å beneath the outermost plane of the face of IrAl, though open to the vacuum", "r²SCAN": {"site_without_the_guest": {"neighbours": "3 Al at a mean 2.66 Å and 6 Ir at a mean 2.74 Å"}, "guest_to_neighbours_A": {"Al": [2.48, 2.84, 2.97, 3.06], "Ir": [2.57, 2.59, 2.66, 2.69, 2.77, 2.8]}, "largest_move_of_the_host_A": 0.14, "guest_Bader_charge_e": 0.11, "change_in_work_function_eV": -0.08, "segregation_energy_eV": -1.94}, "change_in_work_of_separation_eV_per_guest": {"r²SCAN": 0.19, "PBEsol": 0.17, "RPBE": 0.22}, "at_this_coverage": {"r²SCAN": {"J_m2": 0.02, "percent_of_the_clean_work": 0.4}}, "agreement": "The methods agree on the sign. In r²SCAN, PBEsol and RPBE it raises the work of this parting, which may not be the easiest. They span 0.05 eV, or 23% of the largest."}, "with_the_guest_on_the_face_of_the_other_material": "No value is given. That parting may be the easier one.", "notes_on_the_results": {"doubts": ["The clean IrAl parts more easily within itself, so this isn't where the joint would break, and its own atoms may also gain by staying on the other face.", "So its faces are metastable, and the value of a guest that disturbs them is unsure by up to about 1.8 eV."]}}, "structure": {"about": "The lowest form at the interface, relaxed in r²SCAN, in Å, from the guest outwards. The interface is normal to z.", "cell": [[0.0, 8.467, 0.0], [-14.968, 0.0, 0.0], [-0.551, -0.964, 24.381]], "atoms": "Cu 0.00 0.00 0.00; Ir -1.50 2.11 -0.30; Ir 1.48 2.15 -0.26; Ir -1.53 -2.13 -0.13; Ir 1.48 -2.16 -0.33; Ir -1.50 -0.01 -2.30; Al 0.31 -2.08 1.78; Ir 1.48 -0.01 -2.34; Al -2.77 0.02 0.54; Al 2.87 -0.14 0.30; Al -0.07 -2.13 -2.24; Al -0.01 2.11 -2.30; O 0.98 -1.29 3.15; O 2.81 0.38 2.17; O -2.78 0.71 2.30; Si 2.04 -0.17 3.54; Al -0.07 4.13 0.37; Al 3.22 2.09 1.76; Al 2.94 2.10 -2.29; Al -3.00 -2.10 -2.24; Al -3.02 2.11 -2.27; Al -2.76 2.63 2.05; Al 2.98 -2.12 -2.35; Al -0.02 -0.02 -4.37; O 0.14 -3.85 2.21; O 1.30 1.10 4.19; O -1.52 2.86 3.24; Si -3.07 -0.19 3.68; Ir -4.54 1.90 -0.17; Ir 4.45 2.09 -0.32; Ir -4.53 -1.95 -0.23; Ir 4.47 -2.11 -0.28; O -1.80 -0.62 4.62; Ir 4.46 -0.01 -2.38; Ir 1.48 4.23 -2.37; Ir -4.51 -0.01 -2.31; Ir -1.53 4.25 -2.33; Al -3.73 -2.85 2.00; Ir -1.51 2.09 -4.42; Ir -1.51 -2.13 -4.42; Ir 1.47 2.10 -4.45; O -3.76 -1.55 3.16; Ir 1.47 -2.14 -4.45; Al 2.96 -4.21 -0.18; Ir -3.15 4.19 0.07; Al -3.01 -0.02 -4.34; Al 2.95 -0.02 -4.41; O -1.26 -3.15 4.24; Si -0.51 4.03 3.63; O 3.19 -0.67 4.58; O 3.75 2.99 3.11; Si -1.33 -1.99 5.36; O 0.64 3.55 4.67; Si 1.17 2.19 5.37; Al 5.92 0.02 -0.19; Al -0.03 4.22 -4.39; O -3.96 0.85 4.55; Al -6.22 -0.14 0.51; O 0.12 -1.77 6.04; O 4.06 -3.05 4.05; O -3.93 -4.35 3.00; Ir 4.47 4.22 -2.36; Al 5.99 -2.17 1.73; Ir -4.51 4.24 -2.37; Ir 4.46 2.09 -4.45; Ir -4.50 2.10 -4.44; Ir -4.50 -2.14 -4.43; Ir 4.47 -2.15 -4.46; Ir -1.52 -0.01 -6.50; Ir 1.48 -0.04 -6.53; O 0.14 1.67 6.51; Al -5.97 2.10 -2.29; Al 5.98 -2.15 -2.28; Al 5.97 2.12 -2.35; Al -6.00 -2.11 -2.31; Si 3.75 -2.02 5.26; Al 2.97 4.21 -4.41; Al -2.99 4.22 -4.39; Al -0.01 2.10 -6.56; Al -6.28 2.22 1.79; Al -0.03 -2.14 -6.57; O -6.56 0.42 2.28; O 2.62 2.41 6.05; O -2.44 2.11 6.33; O 6.40 -1.19 3.05; Ir -5.83 4.22 0.08; Si -3.93 1.89 5.79; Al 6.01 4.04 0.33; O 2.62 -2.61 6.25; O 5.72 -3.90 2.19; O -2.36 -2.46 6.53; Si 4.82 -4.37 3.51; Al 5.96 -0.02 -4.40; Al -5.98 -0.02 -4.37; Al -2.99 -2.13 -6.53; Al 2.96 2.09 -6.57; Al -3.01 2.10 -6.56; Al 2.98 -2.14 -6.57; Si 1.25 -2.33 7.05; O -6.21 2.89 3.36; Si -5.20 3.91 4.03; Si -1.22 1.85 7.35; Ir 7.48 2.07 -0.33; O -4.52 3.34 5.38; Ir 7.48 -2.19 -0.26; Ir 7.45 -0.03 -2.34; O 6.59 1.18 4.09; Ir -1.50 4.21 -6.51; Ir -4.50 -0.02 -6.49; Ir 4.46 -0.02 -6.53; Ir 1.48 4.22 -6.54; O -5.97 -3.17 4.35; O -4.85 -1.76 6.28; O 5.10 -1.74 6.10; O -6.61 -0.64 4.73; Si 3.77 1.85 7.04; O 5.16 1.66 6.27; O 5.85 3.62 4.66; Si -7.53 -0.08 3.54; O -1.56 0.52 8.20; O 3.37 0.41 7.66; O 1.44 -1.23 8.22; Si -6.21 -2.02 5.46; Si -3.75 -2.27 7.32; Al 5.98 4.21 -4.39; Si 6.33 2.21 5.30; Al -6.02 4.21 -4.39; Al -0.04 -0.02 -8.59; O 0.80 -3.73 7.72; O -4.93 1.36 6.94; Ir 7.50 4.22 -2.34; Ir 7.47 2.08 -4.44; Ir 7.46 -2.13 -4.44; Ir 4.47 4.19 -6.53; Ir -4.51 4.22 -6.50; O -1.12 3.10 8.37; Ir -1.53 2.12 -8.61; Ir 1.50 2.08 -8.63; Ir -1.50 -2.15 -8.62; Ir 1.48 -2.15 -8.65; Al 5.95 -2.13 -6.56; Al 5.97 2.09 -6.56; Al -6.00 2.10 -6.54; Al -6.00 -2.13 -6.54; Al -3.00 -0.04 -8.66; Si 2.43 -0.14 8.87; Al 2.98 -0.04 -8.73; O -3.60 -1.14 8.46; Si -2.64 -0.10 9.22; O 3.94 2.89 8.27; Al 0.00 4.18 -8.72; O 1.63 1.10 9.49; Si 6.15 -2.31 7.18; O -4.24 -3.63 8.06; O -7.28 2.43 6.16; Ir 7.46 -0.03 -6.50; Ir -4.49 -2.12 -8.57; Si -0.06 -4.29 8.96; Ir 4.46 -2.14 -8.63; Si -6.38 1.90 7.39; Ir -4.51 2.09 -8.62; Ir 4.46 2.07 -8.66; Al -3.02 4.23 -8.58; Al 3.00 4.20 -8.67; O -7.36 -2.46 6.50; O -0.86 -3.07 9.63; O 5.72 -3.76 7.73; Al -6.00 -0.01 -8.58; Al 5.98 -0.05 -8.64; O -3.62 1.04 9.84; O 6.22 -1.33 8.47; O 3.30 -0.81 10.05; O -1.91 -0.84 10.44; O 0.87 3.48 10.07; Ir 1.32 0.18 -10.61; Ir -1.45 0.18 -10.60; Ir 7.46 4.21 -6.50; O -7.12 0.65 8.06; O 3.85 -3.28 9.54; Si 1.03 1.99 10.69; O -6.20 3.10 8.46; Al 0.00 -2.26 -10.78; Si 4.81 -4.39 8.91; Si -1.49 -2.32 10.91; O -0.35 1.36 11.17; Al -6.00 4.19 -8.61; Al 5.98 4.21 -8.63; Si -5.24 -4.28 9.14; Al -3.10 2.09 -10.85; Si 3.51 -2.25 10.74; Ir -4.57 0.10 -10.59; Al 3.01 2.01 -10.97; Si 7.01 -0.13 9.18; Ir 7.46 2.10 -8.60; Ir -1.65 4.37 -10.60; Ir 7.46 -2.14 -8.61; Ir 1.59 4.28 -10.67; Ir 4.58 0.03 -10.66; Al 2.92 -2.04 -11.04; O 6.01 0.88 9.92; O -4.35 3.48 10.30; Al -0.39 2.28 -11.59; Si -3.91 2.11 10.98; O -6.20 -3.18 9.83; O 5.75 3.50 10.10; O 2.27 -2.75 11.60; Al -3.27 -1.94 -11.55; O -2.72 -3.15 11.50; Ir -4.47 4.45 -10.57; O 1.98 2.07 12.02; O -0.47 -2.14 12.18; Ir 4.59 4.45 -10.62; O -6.91 -0.69 10.29; Al -6.03 -2.11 -10.73; Al 5.93 2.13 -10.82; O -2.66 2.06 12.08; Si 5.95 2.14 10.94; O 4.77 -2.07 11.78; Si -6.43 -2.07 10.97; Ir 7.55 0.21 -10.60; O -5.07 -1.91 11.85; O 4.77 1.89 12.02; Al -6.06 2.25 -11.39; Al 6.21 -2.05 -11.38; O -5.03 1.66 12.11; Ir 7.50 4.32 -10.59; O -7.64 2.23 11.82; O -7.54 -2.52 12.11"}, "notes_on_the_results": {"doubts": ["In r²SCAN, at the interface, the cell without the guest is magnetic, which may be an artefact."]}, "run_times": ["relaxations with the learned potential PET-MAD, which propose the guest's sites, 3 runs (128 to 228 atoms): 38 to 623 s each on 16 vCPUs (Intel Xeon).", "r²SCAN relaxation, 2 runs (128 atoms): 139 to 155 s each on 8 vCPUs (AMD EPYC).", "r²SCAN single point, with a search for lower electronic states, in the DFT code (128 atoms): 34 s on one H200.", "r²SCAN single point, with a search for lower electronic states, in the DFT code (128 atoms): 421 s on 16 vCPUs (AMD EPYC).", "PBEsol stresses of the perfect crystal, for its lattice, in the DFT code (2 atoms): 8 s on 16 vCPUs (AMD EPYC).", "PBEsol single point, with a search for lower electronic states, in the DFT code, 2 runs (128 atoms): 143 to 193 s each on 16 vCPUs (AMD EPYC, Intel Xeon).", "RPBE stresses of the perfect crystal, for its lattice, in the DFT code (2 atoms): 8 s on 16 vCPUs (AMD EPYC).", "RPBE single point, with a search for lower electronic states, in the DFT code (128 atoms): 261 s on 16 vCPUs (Intel Xeon).", "RPBE single point, with a search for lower electronic states, in the DFT code (128 atoms): 27 s on one H200.", "r²SCAN relaxation, 2 runs (228 atoms): 25 to 26 s each on one H100.", "r²SCAN relaxation, 13 runs (228 atoms): 250 to 1,332 s each on 16 vCPUs (AMD EPYC, Intel Xeon, Intel Xeon Platinum 8259CL).", "r²SCAN single point, with a search for lower electronic states, in the DFT code, 3 runs (228 atoms): 132 to 211 s each on one H100.", "r²SCAN single point, with a search for lower electronic states, in the DFT code, 7 runs (228 atoms): 754 to 1,825 s each on 32 vCPUs (AMD EPYC, Intel Xeon).", "PBEsol single point, with a search for lower electronic states, in the DFT code (228 atoms): 921 s on 32 vCPUs (Intel Xeon).", "PBEsol single point, with a search for lower electronic states, in the DFT code, 3 runs (228 atoms): 33 to 46 s each on one H100.", "RPBE single point, with a search for lower electronic states, in the DFT code (228 atoms): 420 s on 32 vCPUs (Intel Xeon).", "RPBE single point, with a search for lower electronic states, in the DFT code, 3 runs (228 atoms): 39 to 60 s each on one H100.", "r²SCAN single point, with a search for lower electronic states, in the DFT code, in which at least one calculation stopped for want of memory: 222 s on 32 vCPUs (AMD EPYC)."]}